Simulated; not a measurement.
{"material": "GaN/Al₀.₁₈₇₅Ga₀.₈₁₂₅N on In₀.₀₆₂₅Al₀.₉₃₇₅N(0001)", "family": "junctions of wurtzite nitrides and oxides", "design": {"substrate": "In0.0625Al0.9375N", "face": "0001", "first": "GaN", "second": "Al0.1875Ga0.8125N"}, "junction": "GaN/Al₀.₁₈₇₅Ga₀.₈₁₂₅N on In₀.₀₆₂₅Al₀.₉₃₇₅N(0001)", "substrate": "In0.0625Al0.9375N", "face": "0001", "method": "VASP. Each layer is strained to the substrate's lattice and relaxed in r²SCAN+rVV10. Its band edges are HSE06's, plus the shift that spin–orbit coupling gives the valence edge in r²SCAN. A superlattice of the two, relaxed in r²SCAN, lines them up. An alloy's conduction edge is the centre of its lowest unfolded valley.", "check_against_measurements": {"summary": "Against ten measured wurtzite junctions, all with GaN or ZnO as one side, changes in the barrier for holes were worse than predicting none. That comes from ScAlN on GaN, which missed a second-hand value (Jin et al., 2020, as quoted by Lonergan et al., 2026) by 0.79 eV. Our DFT code gives the same barrier within 0.01, and the cause is unchecked. Scandium was left out of these rules after that was seen. The other nine missed by 0.07 on average, where their measured barriers average only 0.11 and none is over 0.25, so they miss the bar too. Of four barriers for electrons, two came out at about half the measured value, and one at over twice it. Larger barriers are unchecked, and the gaps weren't scored.", "properties": {"barrier for electrons": {"bar": "missed, with only four measured junctions against the six needed, which were 0.18 eV off on barriers that average 0.33", "least_change_taken_as_resolved": "0.35 eV"}, "barrier for holes": {"bar": "missed, with an error in a change of 0.25 eV, or 0.09 without one junction with scandium, where predicting no change has 0.17 and the bar is half of that", "least_change_taken_as_resolved": "0.35 eV"}}, "failed": {"barrier for holes, counting one junction with scandium, which was then left out of the family": "an error in a change of 0.25 eV, against a bar of 0.09 and 0.17 for predicting no change"}}, "limits": "The atoms are at rest and the interfaces abrupt. Each layer is taken as coherent and uniform, whether or not it could be grown so. This method's gaps are mostly too small, by up to about 0.3 eV in cubic III–V compounds, 0.5 in cubic II–VI ones and 0.9 in ZnO, so it can close a narrow gap that is really open. On this polar face the layers' polarisation gives them fields. The barriers are the steps at the interfaces, without those. An alloy's small cell can split its top valence bands without any strain, which lifts its valence edge. The small cell also mixes the valleys, so the conduction edge can lie 0.3 eV above the cell's lowest level, and is then uncertain by about 0.1. The line-up is the mean over two cuts of the alloy's cell, of which the first is shown.", "definition": "A barrier is the step in energy that a carrier meets in passing from the first layer into the second, as the mean of the superlattice's two interfaces. For electrons it is the second layer's conduction edge less the first's, and for holes the first layer's valence edge less the second's.", "barriers_eV": {"HSE06": {"electrons": 0.216, "holes": 0.15}, "HSE06 with spin–orbit coupling": {"electrons": 0.216, "holes": 0.15}}, "alignment_as_calculated": "of type I, with both carriers in the first layer, though its smaller barrier is near enough to zero for the method's error to change the type", "fields_along_0001_in_the_superlattices_layers_MV_per_cm": [-0.9, 0.7], "first_layer": {"material": "GaN", "cell": "four atoms", "unstrained_a_by_Vegards_law_A": 3.182, "mean_strain_in_plane_percent": -1.67, "strain_along_growth_axis_percent": 0.83, "mean_tensile_stress_in_plane_GPa": -8.0, "mean_bond_lengths_A": {"Ga–N": 1.931}, "band_gap_eV": {"HSE06": 3.303, "HSE06 with spin–orbit coupling": 3.301}, "HSE06_valleys_above_conduction_edge_eV": {"Γ": [0.0], "U": [2.04, 2.04, 2.04], "K": [2.78], "M": [3.28, 3.28, 3.28]}, "r2SCAN_splitting_of_top_two_valence_bands_eV": 0.005, "structure_before_relaxing": {"cell_A": [[3.129, 0.0, 0.0], [-1.564, 2.71, 0.0], [0.0, 0.0, 5.233]], "symbols": ["Ga", "N", "Ga", "N"], "positions_A": [[-0.0, 1.807, 1.308], [-0.0, 1.807, 3.271], [1.564, 0.903, 3.925], [1.564, 0.903, 0.654]]}, "structure_after_relaxing": {"cell_A": [[3.129, 0.0, 0.0], [-1.564, 2.71, 0.0], [0.0, 0.0, 5.224]], "symbols": ["Ga", "N", "Ga", "N"], "positions_A": [[0.0, 1.807, 1.313], [-0.0, 1.807, 3.258], [1.564, 0.903, 3.925], [1.565, 0.903, 0.646]]}}, "second_layer": {"material": "Al0.1875Ga0.8125N", "cell": "one special quasirandom structure of 32 atoms", "unstrained_a_by_Vegards_law_A": 3.167, "mean_strain_in_plane_percent": -1.2, "strain_along_growth_axis_percent": 0.67, "mean_tensile_stress_in_plane_GPa": -5.6, "mean_bond_lengths_A": {"Al–N": 1.884, "Ga–N": 1.934}, "band_gap_eV": {"HSE06": 3.669, "HSE06 with spin–orbit coupling": 3.667}, "HSE06_valleys_above_conduction_edge_eV": {"Γ": [0.0], "U": [1.8, 1.82, 1.8], "K": [2.44], "M": [2.88, 2.92, 2.88]}, "r2SCAN_splitting_of_top_two_valence_bands_by_strain_and_the_cells_low_symmetry_eV": 0.009, "structure_before_relaxing": {"cell_A": [[6.258, 0.0, 0.0], [-3.129, 5.42, 0.0], [0.0, 0.0, 10.359]], "symbols": ["Al", "N", "Ga", "N", "Ga", "N", "Ga", "N", "Ga", "N", "Ga", "N", "Ga", "N", "Ga", "N", "Al", "N", "Ga", "N", "Ga", "N", "Ga", "N", "Ga", "N", "Al", "N", "Ga", "N", "Ga", "N"], "positions_A": [[-0.0, 1.807, 1.295], [-0.0, 1.807, 3.237], [1.564, 0.903, 3.885], [1.564, 0.903, 0.647], [-0.0, 1.807, 6.474], [-0.0, 1.807, 8.416], [1.564, 0.903, 9.064], [1.564, 0.903, 5.827], [-1.564, 4.516, 1.295], [-1.564, 4.516, 3.237], [-0.0, 3.613, 3.885], [-0.0, 3.613, 0.647], [-1.564, 4.516, 6.474], [-1.564, 4.516, 8.416], [-0.0, 3.613, 9.064], [-0.0, 3.613, 5.827], [3.129, 1.807, 1.295], [3.129, 1.807, 3.237], [4.694, 0.903, 3.885], [4.694, 0.903, 0.647], [3.129, 1.807, 6.474], [3.129, 1.807, 8.416], [4.694, 0.903, 9.064], [4.694, 0.903, 5.827], [1.564, 4.516, 1.295], [1.564, 4.516, 3.237], [3.129, 3.613, 3.885], [3.129, 3.613, 0.647], [1.564, 4.516, 6.474], [1.564, 4.516, 8.416], [3.129, 3.613, 9.064], [3.129, 3.613, 5.827]]}, "structure_after_relaxing": {"cell_A": [[6.258, 0.0, 0.0], [-3.129, 5.42, 0.0], [0.0, 0.0, 10.353]], "symbols": ["Al", "N", "Ga", "N", "Ga", "N", "Ga", "N", "Ga", "N", "Ga", "N", "Ga", "N", "Ga", "N", "Al", "N", "Ga", "N", "Ga", "N", "Ga", "N", "Ga", "N", "Al", "N", "Ga", "N", "Ga", "N"], "positions_A": [[-0.0, 1.804, 1.29], [-0.0, 1.807, 3.174], [1.565, 0.911, 3.864], [1.567, 0.941, 0.691], [0.0, 1.804, 6.475], [-0.0, 1.803, 8.418], [1.567, 0.906, 9.085], [1.564, 0.906, 5.809], [-1.567, 4.514, 1.306], [-1.598, 4.497, 3.253], [-0.0, 3.607, 3.876], [0.0, 3.576, 0.666], [-1.572, 4.515, 6.462], [-1.567, 4.519, 8.414], [-0.0, 3.613, 9.07], [0.0, 3.61, 5.82], [3.129, 1.807, 1.302], [3.129, 1.848, 3.196], [4.693, 0.911, 3.864], [4.691, 0.941, 0.691], [3.129, 1.812, 6.464], [3.129, 1.806, 8.408], [4.691, 0.906, 9.085], [4.694, 0.906, 5.809], [1.567, 4.514, 1.306], [1.598, 4.497, 3.253], [3.129, 3.606, 3.868], [3.129, 3.572, 0.662], [1.572, 4.515, 6.462], [1.567, 4.519, 8.414], [3.129, 3.611, 9.073], [3.129, 3.61, 5.761]]}}, "superlattice_before_relaxing": {"cell_A": [[6.258, 0.0, 0.0], [-3.129, 5.42, 0.0], [0.0, 0.0, 31.201]], "symbols": ["Ga", "N", "Ga", "N", "Ga", "N", "Ga", "N", "Ga", "N", "Ga", "N", "Ga", "N", "Ga", "N", "Ga", "N", "Ga", "N", "Ga", "N", "Ga", "N", "Ga", "N", "Ga", "N", "Ga", "N", "Ga", "N", "Ga", "N", "Ga", "N", "Ga", "N", "Ga", "N", "Ga", "N", "Ga", "N", "Ga", "N", "Ga", "N", "Al", "N", "Ga", "N", "Ga", "N", "Ga", "N", "Ga", "N", "Ga", "N", "Ga", "N", "Ga", "N", "Al", "N", "Ga", "N", "Ga", "N", "Ga", "N", "Ga", "N", "Al", "N", "Ga", "N", "Ga", "N", "Al", "N", "Ga", "N", "Ga", "N", "Ga", "N", "Al", "N", "Ga", "N", "Ga", "N", "Al", "N"], "positions_A": [[0.0, 1.807, 1.313], [-0.0, 1.807, 3.258], [1.564, 0.903, 3.925], [1.565, 0.903, 0.646], [0.0, 1.807, 6.537], [-0.0, 1.807, 8.482], [1.564, 0.903, 9.149], [1.565, 0.903, 5.87], [0.0, 1.807, 11.761], [-0.0, 1.807, 13.706], [1.564, 0.903, 14.373], [1.565, 0.903, 11.094], [-1.564, 4.516, 1.313], [-1.565, 4.516, 3.258], [-0.0, 3.613, 3.925], [0.0, 3.613, 0.646], [-1.564, 4.516, 6.537], [-1.565, 4.516, 8.482], [-0.0, 3.613, 9.149], [0.0, 3.613, 5.87], [-1.564, 4.516, 11.761], [-1.565, 4.516, 13.706], [-0.0, 3.613, 14.373], [0.0, 3.613, 11.094], [3.129, 1.807, 1.313], [3.129, 1.807, 3.258], [4.693, 0.903, 3.925], [4.694, 0.903, 0.646], [3.129, 1.807, 6.537], [3.129, 1.807, 8.482], [4.693, 0.903, 9.149], [4.694, 0.903, 5.87], [3.129, 1.807, 11.761], [3.129, 1.807, 13.706], [4.693, 0.903, 14.373], [4.694, 0.903, 11.094], [1.565, 4.516, 1.313], [1.564, 4.516, 3.258], [3.129, 3.613, 3.925], [3.129, 3.613, 0.646], [1.565, 4.516, 6.537], [1.564, 4.516, 8.482], [3.129, 3.613, 9.149], [3.129, 3.613, 5.87], [1.565, 4.516, 11.761], [1.564, 4.516, 13.706], [3.129, 3.613, 14.373], [3.129, 3.613, 11.094], [-0.0, 1.804, 16.962], [-0.0, 1.807, 18.846], [1.565, 0.911, 19.536], [1.567, 0.941, 16.363], [0.0, 1.804, 22.147], [-0.0, 1.803, 24.09], [1.567, 0.906, 24.757], [1.564, 0.906, 21.481], [-1.567, 4.514, 16.978], [-1.598, 4.497, 18.925], [-0.0, 3.607, 19.548], [0.0, 3.576, 16.338], [-1.572, 4.515, 22.134], [-1.567, 4.519, 24.086], [-0.0, 3.613, 24.742], [0.0, 3.61, 21.492], [3.129, 1.807, 16.974], [3.129, 1.848, 18.867], [4.693, 0.911, 19.536], [4.691, 0.941, 16.363], [3.129, 1.812, 22.136], [3.129, 1.806, 24.08], [4.691, 0.906, 24.757], [4.694, 0.906, 21.481], [1.567, 4.514, 16.978], [1.598, 4.497, 18.925], [3.129, 3.606, 19.54], [3.129, 3.572, 16.334], [1.572, 4.515, 22.134], [1.567, 4.519, 24.086], [3.129, 3.611, 24.745], [3.129, 3.61, 21.432], [-0.0, 1.804, 27.315], [-0.0, 1.807, 29.199], [1.565, 0.911, 29.889], [1.567, 0.941, 26.715], [-1.567, 4.514, 27.331], [-1.598, 4.497, 29.278], [-0.0, 3.607, 29.901], [0.0, 3.576, 26.691], [3.129, 1.807, 27.327], [3.129, 1.848, 29.22], [4.693, 0.911, 29.889], [4.691, 0.941, 26.715], [1.567, 4.514, 27.331], [1.598, 4.497, 29.278], [3.129, 3.606, 29.893], [3.129, 3.572, 26.687]]}, "superlattice_after_relaxing": {"cell_A": [[6.258, 0.0, 0.0], [-3.129, 5.42, 0.0], [0.0, 0.0, 31.201]], "symbols": ["Ga", "N", "Ga", "N", "Ga", "N", "Ga", "N", "Ga", "N", "Ga", "N", "Ga", "N", "Ga", "N", "Ga", "N", "Ga", "N", "Ga", "N", "Ga", "N", "Ga", "N", "Ga", "N", "Ga", "N", "Ga", "N", "Ga", "N", "Ga", "N", "Ga", "N", "Ga", "N", "Ga", "N", "Ga", "N", "Ga", "N", "Ga", "N", "Al", "N", "Ga", "N", "Ga", "N", "Ga", "N", "Ga", "N", "Ga", "N", "Ga", "N", "Ga", "N", "Al", "N", "Ga", "N", "Ga", "N", "Ga", "N", "Ga", "N", "Al", "N", "Ga", "N", "Ga", "N", "Al", "N", "Ga", "N", "Ga", "N", "Ga", "N", "Al", "N", "Ga", "N", "Ga", "N", "Al", "N"], "positions_A": [[-0.0, 1.804, 1.314], [-0.0, 1.804, 3.258], [1.566, 0.901, 3.917], [1.564, 0.905, 0.644], [-0.0, 1.806, 6.532], [-0.0, 1.806, 8.483], [1.564, 0.902, 9.15], [1.565, 0.901, 5.867], [-0.0, 1.805, 11.766], [-0.0, 1.804, 13.715], [1.566, 0.908, 14.391], [1.564, 0.903, 11.099], [-1.573, 4.511, 1.297], [-1.567, 4.514, 3.248], [-0.0, 3.613, 3.914], [-0.0, 3.608, 0.651], [-1.564, 4.515, 6.536], [-1.564, 4.515, 8.485], [-0.0, 3.612, 9.152], [-0.0, 3.613, 5.865], [-1.564, 4.518, 11.768], [-1.564, 4.521, 13.72], [-0.0, 3.612, 14.381], [-0.0, 3.613, 11.103], [3.129, 1.813, 1.303], [3.129, 1.808, 3.252], [4.692, 0.901, 3.917], [4.693, 0.905, 0.644], [3.129, 1.805, 6.536], [3.129, 1.806, 8.485], [4.694, 0.903, 9.15], [4.693, 0.901, 5.867], [3.129, 1.805, 11.763], [3.129, 1.804, 13.711], [4.692, 0.908, 14.391], [4.694, 0.903, 11.099], [1.573, 4.511, 1.297], [1.567, 4.514, 3.248], [3.129, 3.612, 3.922], [3.129, 3.608, 0.593], [1.564, 4.515, 6.536], [1.564, 4.515, 8.485], [3.129, 3.613, 9.153], [3.129, 3.612, 5.87], [1.564, 4.518, 11.768], [1.564, 4.521, 13.72], [3.129, 3.611, 14.376], [3.129, 3.614, 11.103], [-0.0, 1.806, 16.955], [0.0, 1.809, 18.839], [1.565, 0.913, 19.53], [1.567, 0.944, 16.352], [0.0, 1.805, 22.148], [0.0, 1.804, 24.092], [1.567, 0.906, 24.759], [1.564, 0.907, 21.478], [-1.567, 4.516, 16.969], [-1.598, 4.498, 18.918], [0.0, 3.608, 19.544], [-0.0, 3.576, 16.328], [-1.572, 4.515, 22.133], [-1.567, 4.519, 24.087], [0.0, 3.614, 24.749], [0.0, 3.611, 21.49], [3.129, 1.809, 16.965], [3.129, 1.85, 18.86], [4.693, 0.913, 19.53], [4.691, 0.944, 16.352], [3.129, 1.814, 22.135], [3.129, 1.807, 24.081], [4.691, 0.906, 24.759], [4.694, 0.907, 21.478], [1.567, 4.516, 16.969], [1.598, 4.498, 18.918], [3.129, 3.608, 19.534], [3.129, 3.573, 16.32], [1.572, 4.515, 22.133], [1.567, 4.519, 24.087], [3.129, 3.611, 24.752], [3.129, 3.611, 21.428], [0.0, 1.804, 27.32], [0.0, 1.805, 29.204], [1.565, 0.911, 29.9], [1.567, 0.941, 26.719], [-1.566, 4.515, 27.342], [-1.599, 4.495, 29.288], [-0.0, 3.604, 29.911], [0.0, 3.576, 26.698], [3.129, 1.806, 27.333], [3.129, 1.847, 29.227], [4.693, 0.911, 29.9], [4.691, 0.941, 26.719], [1.566, 4.515, 27.342], [1.599, 4.495, 29.288], [3.129, 3.604, 29.901], [3.129, 3.572, 26.695]]}, "run_times": ["r²SCAN+rVV10 relaxation of a strained layer in VASP, 2 runs (4 to 32 atoms): 110 to 1,294 s each on 16 vCPUs (AMD EPYC, Intel Xeon).", "r²SCAN and HSE06 levels of a strained layer in VASP, 2 runs (4 to 32 atoms): 292 to 1,901 s each on 16 vCPUs (AMD EPYC, Intel Xeon).", "r²SCAN levels of a strained layer, without and with spin–orbit coupling, in VASP, 2 runs (4 to 32 atoms): 67 to 712 s each on 16 vCPUs (AMD EPYC, Intel Xeon).", "r²SCAN relaxation of the superlattice in VASP, 2 runs (96 atoms): 962 to 1,463 s each on 60 vCPUs (AMD EPYC, Intel Xeon)."]}